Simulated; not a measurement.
{"formula": "PbNiPuO6", "space_group": "P-31c", "property": "band gap", "method": {"name": "HSE06, without phonons or spin–orbit coupling", "program": "dft", "known_error": "We have no test on such magnets, and in our tests on four magnetic dioxides of actinides HSE06 missed the measured gap by 0.3 eV on average."}, "notes": ["Spin–orbit coupling, which is left out, may narrow or close this gap.", "In our tests on 186 insulators with lead, it took 0.3 eV off the gap in the median, and up to 1.4.", "HSE06's band edges were sought on its k-mesh, at points where the ground state's bands lie at or near their edges, and where its own levels pointed to a narrower gap. So a place that symmetry doesn't fix is usually taken from those bands, and is only rough.", "HSE06 can hold up moments and open a false gap in a compound that is really a metal, as many with one d electron or a mixed valence are.", "HSE06 with spin–orbit coupling isn't set up here for magnets.", "Coordinates of k are in the reciprocal axes of the conventional cell.", "The remaining notes are on the crystal's structure and ground state.", "A partly filled 5f shell has several states in r²SCAN, and a calculation can end in one that is up to 0.1 eV per atom above the lowest, with another gap and another ranking of the magnetic orders.", "r²SCAN puts the filled 5f levels of plutonium too high and the empty ones too low, which can close a gap.", "r²SCAN+U can choose the wrong magnetic order, or give one to a crystal that really has none."], "caution": "Some of these results are doubtful; see the notes after them.", "values": {"band_gap_eV": 1.05, "gap_type": "direct", "valence_top_at": "near k = (0.35, 0.29, 0.08)", "conduction_bottom_at": "near k = (0.35, 0.29, 0.08)", "least_direct_gap_eV": 1.05, "band_gap_with_spin_orbit_eV": null, "sizes_of_the_largest_moments_within_atomic_spheres_μB": {"Pu": 2.03, "Ni": 1.67}}, "structure": {"cell": {"a": 5.269, "c": 9.901}, "sites": [["Pb", "2b", 0, 0, 0], ["Ni", "2c", "1/3", "2/3", 0.25], ["Pu", "2d", "2/3", "1/3", 0.25], ["O", "12i", 0.0053, 0.358, 0.638]], "relaxed_in": "r²SCAN+U (U = 2.4 eV on Ni)", "starting_structure": "a calculated one from the Alexandria database"}, "ground_state": {"method": "r²SCAN+U", "program": "dft", "energy_above_hull_meV_per_atom": 91, "band_gap_eV": 0.0, "band_gap_with_spin_orbit_eV": 0.0, "magnetic_order": "antiferromagnetic", "kind_of_order_is_decided_in_this_method": false}, "notes_on_the_results": {"notes": ["HSE06's state is the lower of two that were found with the d or f orbitals filled differently, by 17 meV per atom.", "The structure was relaxed as a metal's, since r²SCAN+U leaves it no gap.", "The remaining notes are on the crystal's structure and ground state.", "The ground state's moments on plutonium are the spins alone, without the orbital moments that spin–orbit coupling brings. The real moments on plutonium, and their order, may be quite different, or they may vanish.", "The magnetic order is undecided, since the lowest states are too close to rank with confidence.", "The crystal comes out as a metal with its U, which suits insulators: a U favours moments, and an order of charges or orbitals that would open a gap can be missed."]}, "run_times": {"this_property": ["HSE06 single point with band energies, 4 runs (18 atoms, 75 k-points, spin-polarised): from 6.5 min (bands at 4 k-points) to 19 min (bands at 20 k-points) on 16 vCPUs, summing to 57 min.", "PBEsol+U single point, 2 runs (18 atoms, 12 k-points, spin-polarised): 17 to 24 s each on 4 vCPUs.", "PBEsol+U search for the lowest filling of the orbitals (18 atoms, 12 k-points, spin-polarised, light settings): 3.9 min on 4 vCPUs (Intel Xeon).", "Together these used 15 vCPU-hours."]}}